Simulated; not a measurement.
{"formula": "YSc5Zn4", "space_group": "P4/mmm", "property": "orbital make-up of the electronic states", "method": {"name": "r²SCAN, with Löwdin's projections of the states", "program": "our DFT code", "known_error": "In our tests on 61 crystals, our DFT code and VASP agreed within 0.05 eV on a centre and 1 point on a share nine times in ten, but another choice of orbitals often changes a share by 10 to 60% of itself, and typically moves a centre by 0.1 eV, or by 0.3 for an early metal's d and 0.7 for a metal's p."}, "notes": ["Our DFT code projects the states on free atoms' orbitals, made orthogonal by Löwdin's method, and our own script averages over energy, so counts and shares are approximate.", "A shell's centre is the mean energy of the middle 80% of its filled states, over all its element's atoms, and its marks are the means around their 10% and 90% points. Its count includes its share of the bonds, so a formally empty shell has one too.", "In our tests against measurement (in arXiv:1505.05245 and arXiv:2007.11150), r²SCAN put the d states of Zn and Cd 1.6 to 3.2 eV too high.", "Energies are from the Fermi level, and states are counted down to −17 eV. A shell may have gaps between its marks, so its centre is a mean and needn't be a level. Weight in a distant band can pull a mark far out, and the centre too.", "Densities of states are of both spins, and are converged to about 5%, except beside narrow peaks and in dips. Those at the Fermi level are averaged over about 0.1 eV, so beside a steep edge they take in its tail.", "The rest of the states lies in shells that aren't named, such as most elements' outer s, or in no orbital, as between the atoms. Most metals' empty p shells aren't projected on, so their neighbours' counts and shares take in part of that weight.", "The d shells of Y and Sc are wide enough to take in part of the neighbours' states, so their weight in the filled states and at the Fermi level can be too high."], "values": {"filled_shells": {"Y 4d": {"electrons_per_atom": 2.3, "centre_eV": -0.85, "lower_mark_eV": -2.0, "upper_mark_eV": -0.1}, "Sc 3d": {"electrons_per_atom": 2.0, "centre_eV": -1.38, "lower_mark_eV": -4.3, "upper_mark_eV": -0.2}, "Zn 3d": {"electrons_per_atom": 9.9, "centre_eV": -7.21, "lower_mark_eV": -7.4, "upper_mark_eV": -7.0}}, "states_at_the_fermi_level_per_eV_per_atom": 0.9, "mean_states_per_eV_per_atom_in_ranges_from_the_fermi_level": {"−1.5 to 0 eV": 0.78, "−0.3 to 0 eV": 0.98, "0 to 0.3 eV": 0.92, "0 to 1.5 eV": 0.96}, "shares_at_the_fermi_level_percent": {"Sc 3d": 64, "Y 4d": 16, "Zn 3d": 1, "the rest": 19}, "states_at_the_fermi_level_per_eV_per_atom_of_its_element": {"Y 4d": 1.43, "Sc 3d": 1.16, "Zn 3d": 0.019}}, "structure": {"cell": {"a": 3.334, "c": 18.553}, "sites": [["Y", "1a", 0, 0, 0], ["Sc", "1d", 0.5, 0.5, 0.5], ["Sc", "2h", 0.5, 0.5, 0.141], ["Sc", "2h", 0.5, 0.5, 0.3207], ["Zn", "2g", 0, 0, 0.2314], ["Zn", "2g", 0, 0, 0.4089]], "relaxed_in": "r²SCAN", "starting_structure": "a calculated one from the Alexandria database"}, "ground_state": {"method": "r²SCAN", "program": "our DFT code", "energy_above_hull_meV_per_atom": 35, "magnetic_order": "none"}, "notes_on_the_results": {"notes": ["Within 1.5 eV of the Fermi level the density of states, per eV and atom and averaged over about 0.1 eV, is highest (1.24) at +1.15 eV. Within 1.5 eV of the Fermi level it is lowest (0.63) at −1.15 eV."]}, "run_times": {"this_property": ["Our DFT code, r²SCAN single point with density of states (10 atoms, 363 k-points, 1,600-point k-mesh for the density of states): 18 s on 16 vCPUs (AMD EPYC)."]}}